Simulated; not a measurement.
{"what": "Modifying a surface, as before an etch: added Cl, on bare Rh(100)", "coverage": "16 Cl atoms in the cell, which is 13.9 per nm², or 1 for each (1×1) cell of the unreconstructed face", "series": "The coverage changes, through 1, 4, 8, 12, 16 and 24 in the cell.", "method": "Plane-wave PAW DFT in our DFT code, with a smooth cutoff centred on 570 eV, a Γ-centred 3×3 mesh, a dipole correction, and Gaussian smearing of 0.2 eV, extrapolated to zero. Slabs and gases were relaxed in r²SCAN+rVV10. RPBE and rev-vdW-DF2 are single points on the r²SCAN+rVV10 structures and lattice, and of those only rev-vdW-DF2 has dispersion. The cell keeps the untreated lattice, so a modified layer can be strained. Energies have no zero-point, thermal or spin–orbit terms, and none is a barrier. Each slab's energy had a search for lower electronic states, spin-polarised ones included. Each gas is the lowest of a few shapes, in each functional's own lowest spin, which needn't be the measured ground state.", "starting_surface": "Rh₈₀, over 114.8 Å². The slab was cut from the bulk crystal, with 5 atomic layers. The lowest 2 are held at the bulk's places.", "search": "Basin hopping with short anneals, on the learned potentials PET-MAD-XS and PET-MAD-S (1.6), which have no spin, tried 35,786 structures, with the added atoms on the surface, in its bonds and beneath it. From the lowest, 200 more were tried on another learned potential. The lowest structures on like materials, at a lower coverage (repeated at other sites) and with other added elements were also tried here, first on a learned potential. The surface's own atoms could move, but none was added or lost. A structure didn't count if a molecule had come off, if two like added atoms had bonded, if one lay among the held atoms, or if it stood over 6 Å above the starting top. DFT calculated 20 of them and relaxed 8, with PET-MAD-S choosing the optimiser's steps. DFT ranked them without spin, apart from the few that had a search for lower states, and then tried 18 of the others again with spin. The lowest in this cell needn't be the real surface's form, nor one that it can reach.", "known_errors": "This kind's check against measurements passed for structures, and missed for energies and levels. In r²SCAN+rVV10, 25 bond lengths of adatoms on metals, Si and Ge were off by a mean 1.3% (0.03 Å), and the commonest site was right in all 30 layers, though for I on Ni(100) the lowest structure was a rebuilt one, and not the measured overlayer. It overbound H, O, Cl and I on metals by a mean 12% of the bond to the free atom (0.41 eV in 14 cases, against a mark of 8%), and by 28% in the four with a halogen. On those 14, rev-vdW-DF2 erred by 12% and RPBE by 5%. They take the lowest calculated coverage, which can be below the measured one. In r²SCAN+rVV10, eight changes of a work function, ionisation energy or electron affinity were off by a mean 38% (0.51 eV, against a mark of 25%), and 11 of 12 measured signs were right. The largest error was 87% (2.6 eV), for O on diamond, where the search found a rebuilt layer that the real surface needn't have. Against nine measured enthalpies of reactions among main-group gases, the bare electronic energies were off by a mean 2% (0.16 eV) in r²SCAN+rVV10, 8% in RPBE, 5% in rev-vdW-DF2 and 2% in HSE06. Against four of tungsten's fluorides, which also lack spin–orbit coupling, r²SCAN+rVV10 overbound by a mean 7% (0.9 eV). Removal energies haven't been checked against measurements, and aren't etch rates. They can jump by several eV between coverages, with how well the hole heals. Of about 1,600 whose remaining atoms another calculation also reached, a fifth were over 10% lower with the rest in its lowest known form. RPBE's removal energies can be far below the others'. In one test each on Si, TiN and HfO₂, relaxing the slabs in RPBE at its own volume raised them by 1, 5 and 19% (up to 0.65 eV), which closed under a fifth of that difference. A second search, twice as hard and from another seed, ended over 0.05 eV a cell above or below the first in 3 of 78 plain overlayers, and in 33 of 76 rebuilt layers. Those 33 differed by a median 3% of the mean reaction energy (0.04 eV), and four by over 10%. On the same structures and one k-point, VASP differed from our DFT code by a mean 0.7% in both 173 reaction energies (0.01 eV) and 100 removal energies (0.03 eV). Lower structures can still have been missed. A rebuilt layer's shift of levels depends on the structure that its search ended in, which all the methods share. In 76 such layers a second search moved it by a mean 22% (0.24 eV) in r²SCAN+rVV10, and by up to 2 eV, with a change of sign. It moved 78 plain overlayers' shifts by a mean 4%, and seven of those by 0.05 to 0.5 eV.", "doubts": ["Some of these results are doubtful; see the notes after them."], "lowest_structure_in_r²SCAN+rVV10": "Back bonds broken in the cell: 16. Added atoms that lie beneath a neighbour: 5. Atoms other than H, N, O, S and halogens that lie over 1.2 Å from the starting places that they best match: 2 Rh (up to 5.6 Å; 2 lifted by over 1.5 Å, and at most 3.4). New bonds among the surface's own atoms: 1 Rh–Rh.", "reaction_energies_eV (negative is downhill)": [{"reaction": "1/2 Cl₂(g) → Cl(surface)", "mean_from_the_starting_surface": {"r²SCAN+rVV10": -1.68, "RPBE": -0.94, "rev-vdW-DF2": -1.44}, "methods_on_its_sign": "they agree", "mean_from_12_to_16_in_the_cell": {"r²SCAN+rVV10": -0.62, "RPBE": -0.36, "rev-vdW-DF2": -0.49}}, {"reaction": "Cl(g) → Cl(surface)", "mean_from_the_starting_surface": {"r²SCAN+rVV10": -2.99, "RPBE": -2.23, "rev-vdW-DF2": -2.85}, "methods_on_its_sign": "they agree"}, {"reaction": "HCl(g) → Cl(surface) + 1/2 H₂(g)", "mean_from_the_starting_surface": {"r²SCAN+rVV10": -0.72, "RPBE": -0.03, "rev-vdW-DF2": -0.58}, "methods_on_its_sign": "too near zero to tell"}], "taking_off_an_atom": {"about": "The energy to take one atom of the surface into the gas, alone or with ligands from within 5 Å. PET-MAD-S ranked up to 12 unlike atoms that have enough within that reach, mostly with only their own and the nearest others, and DFT relaxed what the easiest of those left behind. That had no further search, so each value is an upper bound on its reaction's energy in this cell. A lone atom was taken from a modified site. Bonds and moves are net changes, since a like atom can drop into the hole. Only these products were tried.", "from_this_surface": [{"leaves_as": "RhCl(g)", "its_unpaired_electrons_in_r²SCAN+rVV10": 2, "energy_eV": {"r²SCAN+rVV10": 4.45, "RPBE": 3.31, "rev-vdW-DF2": 4.52}, "methods_on_the_sign": "they agree", "bonds_cut": {"Rh–Rh": 1, "Rh–Cl": 5}, "net_bonds_gained_by_the_rest": {"Rh–Cl": 4}, "its_ligands": "It had 1 of its 1 ligand already.", "atoms_tried": 12, "largest_move_of_the_rest_Å": 1.03, "doubts": ["Some of these results are doubtful; see the notes after them."], "notes_on_the_results": {"doubts": ["It's magnetic in r²SCAN+rVV10 (8.5 μB over all atoms) but hardly or not at all in RPBE, so that may be r²SCAN's known excess of magnetism."]}}, {"leaves_as": "RhCl₃(g)", "its_unpaired_electrons_in_r²SCAN+rVV10": 2, "energy_eV": {"r²SCAN+rVV10": 3.34, "RPBE": 1.35, "rev-vdW-DF2": 3.1}, "methods_on_the_sign": "they agree", "bonds_cut": {"Rh–Rh": 1, "Rh–Cl": 5}, "its_ligands": "It had 3 of its 3 ligands already.", "atoms_tried": 12, "largest_move_of_the_rest_Å": 0.58, "doubts": ["Some of these results are doubtful; see the notes after them."], "notes_on_the_results": {"doubts": ["It's magnetic in r²SCAN+rVV10 (9.7 μB over all atoms) but hardly or not at all in RPBE, so that may be r²SCAN's known excess of magnetism.", "In r²SCAN+rVV10 the program warned of: unconfirmed state.", "In RPBE the program warned of: unconfirmed state.", "In rev-vdW-DF2 the program warned of: unconfirmed state."]}}], "from_the_starting_surface": [{"leaves_as": "Rh(g)", "its_unpaired_electrons_in_r²SCAN+rVV10": 3, "energy_eV": {"r²SCAN+rVV10": 6.48, "RPBE": 5.55, "rev-vdW-DF2": 6.83}, "methods_on_the_sign": "they agree", "bonds_cut": {"Rh–Rh": 8}, "atoms_tried": 1, "largest_move_of_the_rest_Å": 0.04, "doubts": ["Some of these results are doubtful; see the notes after them."], "notes_on_the_results": {"doubts": ["In r²SCAN+rVV10 the program warned of: unconfirmed nonmagnetic state."]}}]}, "the_modified_layer": {"about": "All in r²SCAN+rVV10, as means over each group. For the surface's own atoms, two numbers are the values before and after the modification. Bonds are judged by distance. A back bond joins two of the starting surface's atoms, other than H and terminal groups, and counts as broken once it's 25% longer or another atom has gone into it. ICOHP (more negative for a stronger covalent bond, and not a bond energy) and the bond order ICOBI come from our DFT code's own, still provisional projection, and compare only between bonds of the same elements. Bader's charges are left out where their basins are in doubt. Löwdin's depend on the projection, and show only trends.", "added_atoms": [{"atoms": "7 Cl, bonded to 2 Rh", "height_over_those_Å": 1.53, "Bader_charge_e": -0.35, "Löwdin_charge_e": -0.21, "Cl–Rh": {"length_Å": 2.36, "range_Å": [2.28, 2.47], "ICOHP_eV": -2.37, "ICOBI": 0.37}}, {"atoms": "2 Cl, bonded to 1 Rh", "height_over_those_Å": 1.74, "Bader_charge_e": -0.39, "Löwdin_charge_e": -0.33, "Cl–Rh": {"length_Å": 2.268, "ICOHP_eV": -3.34, "ICOBI": 0.66}}, {"atoms": "2 Cl, bonded to 3 Rh, with at least one of those over 0.6 Å above it", "height_over_those_Å": 0.14, "Bader_charge_e": -0.4, "Löwdin_charge_e": -0.17, "Cl–Rh": {"length_Å": 2.405, "range_Å": [2.29, 2.51], "ICOHP_eV": -1.99, "ICOBI": 0.27}}, {"atoms": "2 Cl, bonded to 2 Rh, with at least one of those over 0.6 Å above it", "height_over_those_Å": 0.57, "Bader_charge_e": -0.38, "Löwdin_charge_e": -0.22, "Cl–Rh": {"length_Å": 2.398, "range_Å": [2.31, 2.48], "ICOHP_eV": -2.25, "ICOBI": 0.35}}, {"atoms": "1 Cl, bonded to 4 Rh, with at least one of those over 0.6 Å above it", "height_over_those_Å": 1.07, "Bader_charge_e": -0.4, "Löwdin_charge_e": -0.21, "Cl–Rh": {"length_Å": 2.545, "range_Å": [2.36, 2.72], "ICOHP_eV": -1.42, "ICOBI": 0.2}}, {"atoms": "1 Cl, bonded to 4 Rh", "height_over_those_Å": 1.53, "Bader_charge_e": -0.34, "Löwdin_charge_e": -0.1, "Cl–Rh": {"length_Å": 2.447, "range_Å": [2.41, 2.48], "ICOHP_eV": -1.61, "ICOBI": 0.21}}, {"atoms": "1 Cl, bonded to 3 Rh", "height_over_those_Å": 1.46, "Bader_charge_e": -0.34, "Löwdin_charge_e": -0.14, "Cl–Rh": {"length_Å": 2.4, "range_Å": [2.35, 2.43], "ICOHP_eV": -1.96, "ICOBI": 0.27}}], "lowest_and_highest_added_atom_over_the_starting_top_Å": [1.18, 5.17], "mean_distance_to_the_nearest_like_added_atom_Å": {"Cl": 3.11}, "the_surface's_atoms": [{"atoms": "4 Rh, bonded to 1 Cl of the added atoms", "rise_Å": 0.0, "Bader_charge_e": [-0.04, 0.21], "change_of_Löwdin_charge_e": 0.17, "back_bonds_an_atom": {"before": 8.0, "kept": 7.8, "broken": 0.2}, "kept_back_bonds": {"to": "Rh", "length_Å": [2.649, 2.644], "ICOHP_eV": [-1.33, -1.28], "ICOBI": [0.267, 0.259]}}, {"atoms": "9 Rh, bonded to 2 Cl of the added atoms", "rise_Å": 0.03, "Bader_charge_e": [-0.04, 0.26], "change_of_Löwdin_charge_e": 0.2, "back_bonds_an_atom": {"before": 8.0, "kept": 7.4, "broken": 0.6}, "kept_back_bonds": {"to": "Rh", "length_Å": [2.648, 2.671], "ICOHP_eV": [-1.32, -1.21], "ICOBI": [0.266, 0.244]}}, {"atoms": "1 Rh, bonded to 3 Cl of the added atoms", "rise_Å": 0.06, "Bader_charge_e": [-0.04, 0.35], "change_of_Löwdin_charge_e": 0.27, "back_bonds_an_atom": {"before": 8.0, "kept": 6.0, "broken": 2.0}, "kept_back_bonds": {"to": "Rh", "length_Å": [2.64, 2.685], "ICOHP_eV": [-1.3, -1.26], "ICOBI": [0.262, 0.273]}}, {"atoms": "2 lifted Rh, bonded to 6 Cl of the added atoms", "rise_Å": 3.29, "Bader_charge_e": [-0.04, 0.97], "change_of_Löwdin_charge_e": 0.63, "back_bonds_an_atom": {"before": 8.0, "kept": 0.0, "broken": 8.0, "new": {"Rh": 1.0}}}], "broken_back_bonds_in_the_cell": 16, "the_cell's_net_and_summed_absolute_moments_μB": {"after": [7.87, 8.9], "note": "8.0 of that last sum lies on the held atoms at the slab's back, and not in the modified layer."}}, "levels_eV": {"work_function_before_and_after": {"r²SCAN+rVV10": [5.2, 6.92], "RPBE": [4.92, 6.57], "rev-vdW-DF2": [5.38, 6.8]}, "its_change": {"r²SCAN+rVV10": 1.71, "RPBE": 1.65, "rev-vdW-DF2": 1.43}}, "other_structures": {"others_that_r²SCAN+rVV10_relaxed_to_within_0.01_to_0.2_eV_a_cell": 1, "some_with_other_sites_or_bonds (which needn't be the next lowest)": [{"r²SCAN+rVV10_energy_above_this_one_eV_a_cell": 0.51, "added_atoms": "5 Cl bonded to 3 Rh; 4 Cl bonded to 1 Rh; 4 Cl bonded to 2 Rh; 3 Cl bonded to 3 Rh, with at least one of those over 0.6 Å above it. Broken bonds of the surface's own: 16. New ones: 2."}]}, "structure": {"about": "Relaxed in r²SCAN+rVV10, in Cartesian Å, and without its 32 deepest atoms.", "cell": [[10.714, 0.0, 0.0], [0.0, 10.714, 0.0], [0.0, 0.0, 27.0]], "added": ["Cl 9.02 1.44 14.68", "Cl 6.52 6.81 14.42", "Cl 6.40 10.12 13.80", "Cl 9.18 8.89 13.79", "Cl 7.49 2.08 11.86", "Cl 10.38 0.83 11.71", "Cl 8.02 6.28 11.62", "Cl 2.57 9.70 11.49", "Cl 10.51 4.20 11.46", "Cl 5.39 4.28 11.42", "Cl 5.27 7.81 11.42", "Cl 2.61 6.12 11.41", "Cl 10.67 8.01 11.04", "Cl 2.64 2.57 10.98", "Cl 7.68 9.68 10.96", "Cl 4.96 0.55 10.69"], "others": ["Rh 8.42 0.22 12.87", "Rh 7.20 8.18 12.74", "Rh 6.75 1.41 9.59", "Rh 1.29 3.99 9.57", "Rh 4.10 9.41 9.57", "Rh 6.65 6.70 9.56", "Rh 9.34 6.68 9.54", "Rh 4.00 3.97 9.53", "Rh 4.00 6.69 9.53", "Rh 1.31 6.67 9.53", "Rh 9.39 1.36 9.53", "Rh 6.72 4.02 9.53", "Rh 1.33 9.41 9.52", "Rh 9.28 4.00 9.51", "Rh 1.34 1.33 9.46", "Rh 9.38 9.40 9.44", "Rh 5.36 8.04 7.74", "Rh 2.73 10.70 7.72", "Rh 8.01 5.40 7.70", "Rh 8.03 2.67 7.70", "Rh 5.41 10.71 7.69", "Rh 2.66 5.37 7.69", "Rh 2.69 2.67 7.69", "Rh 8.05 10.71 7.68", "Rh 0.01 8.02 7.68", "Rh 7.99 8.06 7.67", "Rh 5.35 2.64 7.67", "Rh 5.32 5.33 7.67", "Rh 10.71 5.34 7.66", "Rh 2.70 8.05 7.66", "Rh 0.03 0.03 7.65", "Rh 10.71 2.68 7.63", "Rh 4.03 9.38 5.81", "Rh 4.03 1.34 5.79", "Rh 6.71 9.38 5.79", "Rh 1.34 9.36 5.79", "Rh 4.02 6.69 5.79", "Rh 4.02 4.00 5.79", "Rh 6.69 1.34 5.78", "Rh 6.69 6.71 5.78", "Rh 1.33 6.68 5.78", "Rh 9.36 9.37 5.78", "Rh 1.34 4.02 5.78", "Rh 1.36 1.34 5.78", "Rh 6.70 4.03 5.77", "Rh 9.37 6.69 5.77", "Rh 9.37 4.03 5.77", "Rh 9.38 1.35 5.76"]}, "notes_on_the_results": {"doubts": ["It's magnetic in r²SCAN+rVV10 (8.9 μB over all atoms) but hardly or not at all in RPBE, so that may be r²SCAN's known excess of magnetism.", "Of the starting surface: In r²SCAN+rVV10 the program warned of: unconfirmed nonmagnetic state."]}, "run_times": ["r²SCAN+rVV10 relaxation of the starting surface in our DFT code, with other functionals' single points (80 atoms): 3,024 s on 16 vCPUs (AMD EPYC).", "r²SCAN+rVV10 relaxations of a gas in our DFT code, with other functionals' single points, 7 runs (1 to 4 atoms): 29 to 3,196 s each on 8 vCPUs (AMD EPYC, AMD EPYC 9755).", "relaxations with the treatment undone, on the learned potential PET-MAD-S (1.6): 24 s on 32 vCPUs (Intel Xeon 6975P-C).", "r²SCAN+rVV10 relaxations of the surfaces that products leave behind, in our DFT code, with other functionals' single points, 2 runs (79 to 92 atoms): 1,570 to 13,120 s each on 32 vCPUs (AMD EPYC, Intel Xeon).", "basin hopping on the learned potentials PET-MAD-XS and PET-MAD-S (1.6), 2 runs (96 atoms): 2,006 to 2,633 s each on 16 vCPUs (Intel Xeon).", "random changes to structures, with no calculation: 7 s on 4 vCPUs (AMD EPYC).", "relaxations with a learned potential, and not DFT, 6 runs (96 atoms): 1 to 22 s each on one shared H100.", "r²SCAN+rVV10 relaxations of a coverage's candidates in our DFT code, with other functionals' single points, 2 runs (96 atoms): 7,823 to 10,593 s each on 32 vCPUs (AMD EPYC).", "a look for atoms to remove, on the learned potential PET-MAD-S (1.6): 59 s on 32 vCPUs (AMD EPYC 9755)."]}